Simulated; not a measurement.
{"material": "amorphous SiO₂/largely crystalline HfO₂ with an oxide layer of 50% Ge and 50% Ti", "family": "dipole layers between amorphous silica and largely crystalline hafnia", "design": {"dopant": "Ge", "codopant": "Ti", "share": 50}, "added_cations_1e14_per_cm2": {"Ge": 3.63, "Ti": 3.63}, "method": "Learned potentials made this structure. NEP89 quenched the two films, and PET-MAD relaxed them, and then, with every mass set to 25 u, melted the middle of the stack at 5000 K, held it at 3200 K for 4.5 ps, cooled it to 1400 K in 9 ps and then to 100 K, and relaxed it. r²SCAN at 500 eV (PAW, Γ point, dipole correction) then relaxed it for up to 12 steps, towards 0.12 eV/Å. Atoms tagged 0 stayed where the potentials put them, and those tagged 2 moved as one body. The undoped stacks' and crystalline oxides' values were calculated beforehand in the DFT code, with the same PAW files. A threshold shift is the vacuum step of a blank, which is the same stack with a layer of HfO₂, less this stack's.", "check_against_measurements": "This method missed its check: for six elements, differences between mean shifts were 0.32 V off, where 0.25 was allowed and predicting no change gives 0.44. That supports a large change's direction, and not its size. The other quantities are unchecked. No measured shift was compared for Ge. Measured with Ti alone, in other stacks: about +0.25 V for 1 nm of its oxide (Maeng et al., Applied Physics Letters 96, 082905, 2010).", "limits": "There is no silicon channel, gate metal or fixed charge, and the layer was put at the interface by hand. The potentials have no explicit long-range electrostatics. PET-MAD's energies favour large dipoles more than r²SCAN's do, so it probably exaggerates differences between layers. The slab's free faces can set its gap. The melt's height is fixed by an assumed volume for each oxide, which the added thickness mostly repeats.", "note": "This is one small glass. Its step scatters from glass to glass by 0.6 to 1.2 V, depending on the layer, so only the mean of many is a prediction. A state's shares are as the DFT code divides it among the atoms, and another division would give other shares.", "zero_of_the_shifts": "The blank only adds HfO₂ to HfO₂, which should shift nothing, yet its vacuum step lies 0.26 ± 0.05 V from that of the stack with no layer, for an unknown cause. So the zero of these shifts is unsure by about that much, and those from the blank were mostly more negative than the measured ones. This layer's mean shift is negative from the blank and positive from the stack with no layer, so the calculation doesn't show which way it moves a threshold.", "threshold_shift_of_all_cells_V": {"mean": -0.12, "standard_error": 0.07, "cells": 124, "mean_from_the_stack_with_no_layer": 0.134}, "r2SCAN": {"vacuum_step_hafnia_less_silica_eV": -1.456, "slab_gap_eV": 3.393, "highest_filled_state_shares": {"O": 0.95, "Si": 0.03, "Hf": 0.0, "Ti": 0.02, "Ge": 0.0}, "lowest_empty_state_shares": {"O": 0.2, "Si": 0.0, "Hf": 0.02, "Ti": 0.76, "Ge": 0.02}, "threshold_shift_V": 0.682, "largest_force_left_eV_per_angstrom": 0.094, "dopants": {"Ge": {"effective_coordination_number": 3.94, "oxygen_bond_angstrom": 1.751, "share_of_its_oxygens_on_Si": 0.27, "share_of_its_oxygens_on_Hf": 0.6}, "Ti": {"effective_coordination_number": 4.29, "oxygen_bond_angstrom": 1.863, "share_of_its_oxygens_on_Si": 0.27, "share_of_its_oxygens_on_Hf": 0.53}}, "Si_O_Si_bridges": 43, "oxygens_on_one_Si": 10, "O_O_bonds": 0}, "structure_from_the_learned_potentials": {"cell_angstrom": [10.5, 10.5, 29.0], "elements": "O O O O O O Si O O O O Si O Si O O O O O O Si Si O O O Si O O Si Si O O Si O O O Si Si O O O Si O Si O Si O O O O O Si Si Si O O Si Si O Si O Si O Si O O O Si O O O Si O O O Hf O O O Hf Hf Hf O O O Hf Hf O O O O O O O O O O O Hf O O Hf O Hf O Hf O O Hf Hf O O Hf O O Hf Hf Hf O O O O O Hf Hf Hf O O O O O O Hf O O O Hf Hf O O Hf Hf O O O O O O O O O Ti O O Ge Ge O O O O O Ge O Ge O Ti Ti Ti", "tags": "100011010110110101000100011010111101001101001011100110001101101100100010121122221211212212122221111112212112212121122112222121111212211211122212111111111111111111111111", "positions_angstrom": [[0.414, 3.064, 14.864], [0.661, 9.747, 8.178], [6.392, 0.08, 5.913], [7.056, 6.276, 7.803], [0.6, 3.036, 12.01], [6.528, 4.471, 9.597], [3.548, 4.322, 8.425], [1.125, 0.724, 10.611], [1.014, 5.761, 5.555], [2.285, 8.863, 10.389], [6.73, 9.404, 12.848], [2.032, 4.522, 5.854], [3.948, 7.076, 11.447], [6.493, 9.339, 9.93], [0.21, 8.219, 6.06], [8.636, 2.118, 9.496], [8.786, 9.761, 6.903], [3.526, 5.448, 9.547], [6.623, 9.384, 8.328], [3.448, 2.837, 9.072], [7.683, 5.137, 8.734], [3.701, 8.645, 11.178], [4.848, 4.446, 7.456], [6.923, 8.059, 5.978], [3.56, 4.6, 5.202], [10.276, 6.127, 9.515], [4.909, 4.535, 11.59], [0.083, 6.417, 7.967], [1.662, 10.098, 9.509], [8.781, 2.547, 7.928], [7.117, 8.017, 10.653], [2.46, 4.936, 11.952], [3.568, 1.535, 14.081], [2.789, 0.384, 14.9], [0.452, 0.403, 5.8], [2.83, 1.733, 12.606], [10.4, 6.648, 6.357], [6.131, 1.59, 6.481], [0.608, 4.846, 10.088], [8.879, 7.751, 12.599], [1.228, 3.154, 5.405], [0.919, 4.608, 11.662], [7.602, 1.926, 7.04], [0.953, 1.858, 6.366], [0.073, 7.362, 10.523], [5.069, 4.354, 5.849], [8.724, 5.815, 9.747], [4.927, 9.325, 10.361], [6.429, 2.407, 11.056], [2.431, 1.623, 6.976], [10.278, 2.245, 7.42], [1.311, 1.527, 12.04], [7.806, 1.584, 10.817], [3.51, 1.493, 8.168], [5.62, 2.829, 5.529], [5.017, 1.381, 7.634], [7.313, 7.981, 12.271], [6.368, 4.023, 11.149], [8.871, 6.285, 5.87], [3.734, 5.512, 11.147], [3.715, 9.319, 12.691], [7.275, 6.494, 6.212], [6.525, 6.848, 13.079], [10.367, 7.32, 12.142], [2.263, 4.556, 7.466], [8.531, 4.134, 7.796], [7.362, 0.082, 10.468], [10.399, 9.663, 6.733], [6.222, 5.468, 5.457], [3.064, 0.186, 8.977], [0.08, 5.703, 12.579], [7.186, 9.444, 6.792], [7.613, 2.83, 18.222], [4.018, 10.107, 23.785], [4.132, 6.46, 20.038], [9.08, 7.778, 19.703], [9.254, 2.461, 21.784], [7.514, 7.667, 23.74], [7.52, 10.11, 23.788], [5.766, 3.708, 23.368], [2.302, 2.3, 19.672], [7.517, 1.05, 22.263], [9.652, 0.727, 17.84], [0.78, 5.867, 16.297], [4.016, 2.414, 23.735], [2.381, 7.59, 19.599], [4.02, 6.295, 22.262], [9.267, 10.431, 21.974], [0.508, 6.512, 20.088], [4.015, 4.858, 23.793], [0.455, 8.906, 19.258], [2.26, 2.454, 21.783], [0.521, 4.854, 23.798], [9.262, 7.708, 21.782], [5.769, 10.432, 21.971], [3.641, 3.481, 18.97], [5.669, 4.428, 14.179], [5.281, 8.705, 15.083], [9.135, 2.472, 19.489], [7.475, 6.542, 20.173], [7.482, 4.605, 12.126], [5.77, 8.96, 23.36], [5.763, 2.458, 21.78], [1.448, 9.542, 14.307], [7.516, 4.859, 23.797], [4.404, 5.191, 18.371], [5.075, 0.93, 13.848], [0.511, 2.412, 23.738], [9.264, 3.709, 23.372], [5.918, 7.936, 19.638], [5.769, 5.179, 21.978], [2.289, 5.914, 18.368], [7.517, 6.298, 22.268], [5.241, 1.162, 17.909], [8.012, 9.255, 16.402], [2.271, 8.957, 23.36], [0.521, 6.292, 22.265], [4.036, 10.196, 18.321], [2.71, 8.343, 17.703], [2.276, 7.704, 21.776], [7.51, 2.416, 23.74], [4.024, 7.665, 23.733], [9.269, 5.182, 21.985], [0.215, 5.254, 18.367], [4.017, 1.046, 22.26], [7.577, 4.938, 18.117], [9.094, 6.598, 18.098], [7.527, 1.405, 20.205], [0.383, 1.127, 20.113], [0.526, 7.663, 23.732], [0.747, 3.363, 18.919], [2.269, 5.176, 21.975], [9.268, 8.961, 23.365], [8.726, 4.035, 14.237], [3.763, 5.582, 16.24], [0.519, 10.104, 23.791], [6.578, 7.935, 16.338], [5.88, 2.328, 19.369], [9.379, 4.268, 16.973], [2.265, 10.428, 21.972], [0.516, 1.044, 22.265], [2.267, 3.708, 23.368], [4.01, 1.156, 20.122], [5.77, 7.707, 21.776], [2.115, 0.677, 18.255], [5.503, 8.92, 17.827], [7.602, 9.022, 19.552], [0.859, 8.342, 12.834], [8.662, 1.75, 12.191], [0.48, 0.777, 13.233], [0.2, 9.704, 15.822], [10.116, 4.537, 15.364], [2.34, 7.891, 15.042], [9.042, 4.446, 19.508], [0.54, 0.027, 18.694], [5.202, 9.688, 13.657], [3.993, 8.98, 19.914], [6.079, 6.555, 17.969], [8.776, 1.187, 15.047], [7.404, 6.19, 15.606], [6.015, 4.375, 19.401], [4.665, 4.147, 15.534], [3.59, 2.894, 14.99], [9.199, 10.474, 16.215], [5.589, 4.032, 16.997], [9.52, 2.215, 13.762], [2.366, 6.881, 16.444], [7.179, 5.308, 13.867]]}, "structure_after_r2SCAN": {"cell_angstrom": [10.5, 10.5, 29.0], "elements": "O O O O O O Si O O O O Si O Si O O O O O O Si Si O O O Si O O Si Si O O Si O O O Si Si O O O Si O Si O Si O O O O O Si Si Si O O Si Si O Si O Si O Si O O O Si O O O Si O O O Hf O O O Hf Hf Hf O O O Hf Hf O O O O O O O O O O O Hf O O Hf O Hf O Hf O O Hf Hf O O Hf O O Hf Hf Hf O O O O O Hf Hf Hf O O O O O O Hf O O O Hf Hf O O Hf Hf O O O O O O O O O Ti O O Ge Ge O O O O O Ge O Ge O Ti Ti Ti", "tags": "100011010110110101000100011010111101001101001011100110001101101100100010121122221211212212122221111112212112212121122112222121111212211211122212111111111111111111111111", "positions_angstrom": [[0.302, 2.785, 14.786], [0.661, 9.747, 8.178], [6.392, 0.08, 5.913], [7.056, 6.276, 7.803], [0.621, 2.905, 11.96], [6.512, 4.422, 9.534], [3.548, 4.322, 8.425], [1.072, 0.61, 10.59], [1.014, 5.761, 5.555], [2.295, 8.788, 10.326], [6.68, 9.209, 12.845], [2.032, 4.522, 5.854], [3.949, 6.999, 11.459], [6.48, 9.253, 9.921], [0.21, 8.219, 6.06], [8.621, 2.065, 9.476], [8.786, 9.761, 6.903], [3.498, 5.457, 9.533], [6.623, 9.384, 8.328], [3.448, 2.837, 9.072], [7.683, 5.137, 8.734], [3.682, 8.558, 11.147], [4.848, 4.446, 7.456], [6.923, 8.059, 5.978], [3.56, 4.6, 5.202], [10.28, 6.046, 9.493], [4.878, 4.44, 11.51], [0.083, 6.417, 7.967], [1.672, 10.047, 9.481], [8.781, 2.547, 7.928], [7.079, 7.903, 10.612], [2.428, 4.859, 11.917], [3.495, 1.282, 14.059], [2.706, 0.147, 14.891], [0.452, 0.403, 5.8], [2.782, 1.493, 12.585], [10.4, 6.648, 6.357], [6.131, 1.59, 6.481], [0.586, 4.735, 10.037], [8.832, 7.588, 12.563], [1.228, 3.154, 5.405], [0.897, 4.476, 11.612], [7.602, 1.926, 7.04], [0.953, 1.858, 6.366], [0.09, 7.266, 10.505], [5.069, 4.354, 5.849], [8.722, 5.781, 9.76], [4.915, 9.248, 10.353], [6.373, 2.295, 10.955], [2.431, 1.623, 6.976], [10.278, 2.245, 7.42], [1.258, 1.375, 12.025], [7.769, 1.49, 10.753], [3.51, 1.493, 8.168], [5.62, 2.829, 5.529], [5.017, 1.381, 7.634], [7.264, 7.804, 12.23], [6.324, 3.91, 11.054], [8.871, 6.285, 5.87], [3.708, 5.449, 11.131], [3.66, 9.189, 12.674], [7.275, 6.494, 6.212], [6.478, 6.639, 12.998], [10.32, 7.165, 12.104], [2.263, 4.556, 7.466], [8.531, 4.134, 7.796], [7.368, -0.033, 10.484], [10.399, 9.663, 6.733], [6.222, 5.468, 5.457], [3.064, 0.186, 8.977], [0.021, 5.549, 12.518], [7.186, 9.444, 6.792], [7.48, 2.33, 18.128], [3.883, 9.512, 23.659], [3.999, 5.9, 19.922], [8.966, 7.24, 19.596], [9.12, 1.865, 21.658], [7.379, 7.072, 23.614], [7.385, 9.515, 23.662], [5.63, 3.113, 23.242], [2.174, 1.768, 19.533], [7.382, 0.454, 22.137], [9.493, 0.263, 17.769], [0.653, 5.485, 16.204], [3.881, 1.819, 23.609], [2.264, 7.056, 19.492], [3.886, 5.699, 22.136], [9.132, 9.835, 21.848], [0.387, 5.965, 19.973], [3.88, 4.262, 23.667], [0.307, 8.381, 19.12], [2.126, 1.859, 21.656], [0.386, 4.259, 23.672], [9.127, 7.113, 21.656], [5.634, 9.836, 21.844], [3.511, 2.937, 18.802], [5.596, 4.157, 14.02], [5.164, 8.403, 15.02], [9.0, 1.921, 19.378], [7.357, 5.953, 20.032], [7.484, 4.44, 12.008], [5.635, 8.364, 23.234], [5.628, 1.862, 21.654], [1.386, 9.303, 14.294], [7.38, 4.264, 23.671], [4.276, 4.67, 18.245], [5.02, 0.703, 13.894], [0.376, 1.817, 23.612], [9.129, 3.114, 23.246], [5.786, 7.387, 19.534], [5.634, 4.583, 21.852], [2.176, 5.413, 18.23], [7.382, 5.702, 22.142], [5.11, 0.651, 17.776], [7.88, 8.85, 16.277], [2.136, 8.361, 23.234], [0.386, 5.696, 22.139], [3.905, 9.693, 18.242], [2.587, 7.872, 17.623], [2.142, 7.108, 21.65], [7.375, 1.821, 23.614], [3.889, 7.07, 23.607], [9.134, 4.587, 21.859], [0.112, 4.73, 18.262], [3.882, 0.45, 22.134], [7.454, 4.451, 18.101], [8.986, 6.076, 17.999], [7.389, 0.842, 20.074], [0.259, 0.573, 19.993], [0.391, 7.067, 23.606], [0.638, 2.837, 18.8], [2.134, 4.581, 21.849], [9.133, 8.366, 23.239], [8.603, 3.713, 14.138], [3.713, 5.258, 16.113], [0.384, 9.508, 23.665], [6.437, 7.539, 16.242], [5.754, 1.793, 19.241], [9.252, 3.805, 16.872], [2.13, 9.833, 21.846], [0.381, 0.449, 22.139], [2.132, 3.113, 23.242], [3.873, 0.596, 19.99], [5.635, 7.112, 21.65], [1.975, 0.155, 18.12], [5.39, 8.434, 17.765], [7.472, 8.457, 19.466], [0.818, 8.184, 12.787], [8.621, 1.617, 12.126], [0.41, 0.598, 13.196], [0.074, 9.389, 15.759], [9.956, 4.228, 15.294], [2.201, 7.606, 15.006], [8.956, 3.9, 19.413], [0.4, -0.495, 18.555], [5.152, 9.47, 13.65], [3.86, 8.429, 19.826], [5.961, 6.067, 17.86], [8.633, 0.856, 14.992], [7.35, 5.869, 15.466], [5.85, 3.842, 19.295], [4.624, 3.858, 15.389], [3.471, 2.666, 14.908], [9.033, 10.103, 16.117], [5.528, 3.63, 16.843], [9.409, 1.919, 13.739], [2.252, 6.485, 16.328], [7.115, 5.061, 13.751]]}, "run_times": ["melt and quench of 2 cells with the learned potential PET-MAD, 64 runs (168 atoms): 2,103 to 5,665 s each on 4 vCPUs (AMD EPYC, Intel Xeon).", "r²SCAN relaxation, 126 runs (168 atoms): 106 to 608 s each on 16 vCPUs (AMD EPYC, Intel Xeon).", "HSE06 single point, 4 runs (168 atoms): 455 to 755 s each on 16 vCPUs (AMD EPYC)."]}